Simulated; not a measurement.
{"formula": "LaRuRhAs2", "space_group": "I-4m2", "property": "electric field gradients and quadrupole couplings", "method": {"name": "r²SCAN", "program": "dft", "known_error": "In our tests on 74 crystals, 83 quadrupole couplings of various elements lay typically 10% from the measured ones, and within 25% four times in five, though small ones can be far off."}, "notes": ["The gradients are for atoms at rest. Vzz is the tensor's principal value of largest size. A coupling is the size of eQVzz/h, for the isotope's tabulated quadrupole moment Q (Stone, IAEA, INDC(NDS)-0833, 2021)."], "caution": "Some of these results are doubtful; see the notes after them.", "values": {"sites": {"La": {"Vzz_1e21_V_per_m2": -3.29, "asymmetry": 0.0, "isotope": "139La", "quadrupole_coupling_size_MHz": 16.4, "highest_NQR_line_MHz": 3.51}, "Ru": {"Vzz_1e21_V_per_m2": -0.23, "asymmetry": 0.0, "isotope": "101Ru", "quadrupole_coupling_size_MHz": 2.55, "highest_NQR_line_MHz": 0.766}, "Rh": {"Vzz_1e21_V_per_m2": 2.02, "asymmetry": 0.0}, "As": {"Vzz_1e21_V_per_m2": -2.06, "asymmetry": 0.63, "Vzz_axis": "at right angles to c", "isotope": "75As", "quadrupole_coupling_size_MHz": 15.5, "highest_NQR_line_MHz": 8.25}}}, "structure": {"cell": {"a": 4.075, "c": 11.638}, "sites": [["La", "2a", 0, 0, 0], ["Ru", "2c", 0, 0.5, 0.25], ["Rh", "2d", 0, 0.5, 0.75], ["As", "4e", 0, 0, 0.3638]], "relaxed_in": "r²SCAN", "starting_structure": "a calculated one from the Alexandria database"}, "ground_state": {"method": "r²SCAN", "program": "dft", "energy_above_hull_meV_per_atom": 32, "magnetic_order": "none"}, "notes_on_the_results": {"notes": ["By Löwdin's projections, As's p orbital along the axis of Vzz holds 1.19 electrons, and the two across it 1.18 each on average. These counts move charge from anions to cations, so they compare only between sites with like neighbours, and to about 0.03 electron. In our tests an imbalance of under 0.2 electron followed the gradient poorly.", "At La, Ru and Rh, a coarser mesh of k-points may change the gradient by up to a quarter, or by 0.04 × 10²¹ V/m² where it is small."]}, "run_times": {"this_property": ["r²SCAN single point with electric field gradients, 2 runs (5 atoms): 26 s (1,944 k-points) and 54 s (4,000 k-points) on 4 vCPUs (AMD EPYC).", "r²SCAN single point (5 atoms, 864 k-points): 18 s on 4 vCPUs (AMD EPYC).", "Together these used 6.5 vCPU-minutes."]}}